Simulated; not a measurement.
{"formula": "Sc5MgIn4", "space_group": "Pmmm", "property": "plasma frequency and Fermi velocity", "method": {"name": "r²SCAN", "program": "The DFT code and BoltzTraP2 26.3.1", "known_error": "In our tests on 28 metals, its plasma frequencies missed the measured ones by 13% in the median and were mostly too high, most of all in the magnets Fe and FeSn, at 1.7 and 2.6 times the measured."}, "notes": ["BoltzTraP2 interpolated the bands from 4023 irreducible k-points. The sums over the Fermi surface are at 300 K, without spin–orbit coupling. The plasma frequency is Drude's, unscreened. All electrons are taken to have one mean free path λ, which isn't calculated. Correlations that make electrons heavier are left out.", "These are the figures of the magnetic order that is given, and can change much with that order."], "caution": "The crystal's structure or ground state is in some doubt; see the notes after the results.", "values": {"plasma_frequency_eV": 2.87, "rms_fermi_velocity_1e5_m_per_s": 3.58, "resistivity_times_mean_free_path_1e-16_ohm_m2": 24.2, "lowest_plasma_frequency_eV": 2.22, "highest_plasma_frequency_eV": 3.34, "resistivity_times_mean_free_path_along_best_axis_1e-16_ohm_m2": 19.4, "resistivity_times_mean_free_path_along_worst_axis_1e-16_ohm_m2": 38.0}, "structure": {"cell": {"a": 3.255, "b": 4.313, "c": 15.997}, "sites": [["Sc", "1a", 0, 0, 0], ["Sc", "2q", 0, 0, 0.1977], ["Sc", "2q", 0, 0, 0.3961], ["Mg", "1h", 0.5, 0.5, 0.5], ["In", "2t", 0.5, 0.5, 0.0997], ["In", "2t", 0.5, 0.5, 0.3003]], "relaxed_in": "r²SCAN", "starting_structure": "a calculated one from the Alexandria database"}, "ground_state": {"method": "r²SCAN", "program": "dft", "energy_above_hull_meV_per_atom": 26, "magnetic_order": "antiferromagnetic", "kind_of_order_is_decided_in_this_method": false}, "notes_on_the_results": {"notes": ["The plasma frequency is 3.34 eV along a, 2.93 along b and 2.22 along c, with a root mean square of 2.87. On their own k-mesh, these sums have 0.55 states per eV and atom at the Fermi level.", "The resistivity times λ is 19.4 × 10⁻¹⁶ Ω m² along a, 21.7 along b and 38.0 along c, with a harmonic mean of 24.2.", "The remaining notes are on the crystal's structure and ground state.", "The crystal's relaxation began in space group P4/mmm with 10 atoms in the primitive cell, and didn't keep that symmetry.", "The magnetic order is undecided, since the lowest states are too close to rank with confidence. DFT often gives a metal weak moments that the real one lacks, so this one's may not be real."]}, "run_times": {"this_property": ["r²SCAN single point with band energies, 19 runs (20 atoms, 200 k-points, spin-polarised): from 40 s (bands at 40 k-points) to 2.9 min (bands at 575 k-points) on 16 vCPUs (AMD EPYC), summing to 38 min.", "BoltzTraP2, band interpolation and Boltzmann transport, 5 runs (20 atoms): from 4 s (32 bands, 40 irreducible k-points) to 24 s (32 bands, 1,500 irreducible k-points) on 4 vCPUs (AMD EPYC), summing to 50 s.", "BoltzTraP2, band interpolation and Boltzmann transport (20 atoms, 32 bands, 4,023 irreducible k-points): 89 s on 32 vCPUs (AMD EPYC).", "Together these used 11 vCPU-hours."]}}